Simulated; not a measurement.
{"formula": "Y2Ti2O7", "space_group": "C2/m", "property": "surface energy and band edges", "of": {"face": "(1 1 1)", "termination": "O, with O at 0.47 Å and Y at 0.57 Å beneath it as cut"}, "method": {"name": "r²SCAN on a slab, with HSE06 for the band edges that are marked so", "program": "dft", "known_error": "In our tests on ten faces, ionisation energies were on average 0.4 eV off in HSE06 and 0.8 in r²SCAN, and up to 1.1 and 1.7 too low (MgO), and seven faces' affinities 0.3 and 0.4 eV off on average, and up to 0.9 and 1.2; the surface energy is untested."}, "notes": ["The band edges are the crystal's own, and leave out the face's states in the gap.", "The cut breaks 4.3 Ti–O (1.86 Å) and 4.3 Y–O (2.22 Å) bonds per nm², for the two new faces together.", "The slab is bare and stoichiometric. A learned potential (PET-OMat) chose its cut and starting positions, from which r²SCAN relaxed it, with its middle held. A reconstruction may have been missed.", "The remaining notes are on the crystal's structure and ground state.", "In a wide-gap oxide of Ti, V, Nb, Ta, Mo or W, the gap in r²SCAN is typically 0 to 15% below the measured edge of absorption, by our tests."], "caution": "The crystal's structure or ground state is in some doubt; see the notes after the results.", "structure": {"cell": {"a": 6.768, "b": 9.361, "c": 5.218, "beta": 101.17}, "sites": [["Y", "4g", 0, 0.3098, 0], ["Ti", "4i", 0.2449, 0, 0.4027], ["O", "2c", 0, 0, 0.5], ["O", "4i", 0.4219, 0, 0.7226], ["O", "8j", 0.2337, 0.1626, 0.2082]], "relaxed_in": "r²SCAN", "starting_structure": "a calculated one from the Alexandria database", "slab": {"atoms": 55, "thickness_A": 17.3, "surface_cell": {"a": 5.78, "b": 8.21, "gamma": 81.5}}}, "values": {"surface_energy_J_per_m2": 1.04, "ionisation_energy_eV": 6.58, "electron_affinity_eV": 2.19, "ionisation_energy_hse06_eV": 7.29, "electron_affinity_hse06_eV": 1.64, "gap_at_face_eV": 4.25, "filled_surface_states_above_valence_top_eV": 0.14, "tensile_surface_stress_averaged_over_directions_N_per_m": 0.0, "outer_atoms_move_out_from_slab_middle_A": {"O": -0.09}}, "ground_state": {"method": "r²SCAN", "program": "dft", "energy_above_hull_meV_per_atom": 43, "magnetic_order": "none"}, "notes_on_the_results": {"notes": ["Relaxing forms new Ti–O bonds of 1.89 Å in place of severed ones.", "The remaining notes are on the crystal's structure and ground state.", "The crystal lies 43 meV per atom above another structure of this formula, one built by analogy with a form of Nd₂Ti₂O₇, in space group P2_1.", "Another structure of this formula, a measured one (COD 4030878) in space group Fd-3m, lies 34 meV per atom below the crystal."]}, "run_times": {"this_property": ["The learned potential PET-OMat, first guess at the structure, which DFT may not use (11 atoms): 9 s on 4 vCPUs (Intel Xeon).", "The learned potential PET-OMat, screening and relaxations of candidate slabs, 3 runs (at most 128 atoms): from 59 s (1 face) to 11 min (14 faces) on 16 vCPUs (AMD EPYC), summing to 13 min.", "r²SCAN relaxation in a fixed cell, 6 runs (cell with vacuum): from 8 s (22 atoms, 12 k-points, 4 steps) to 25 s (55 atoms, 6 k-points, 7 steps) on 16 vCPUs (AMD EPYC), summing to 1.7 min.", "r²SCAN single point, 4 runs (cell with vacuum): from 10 s (33 atoms, 12 k-points) to 22 s (55 atoms, 12 k-points) on 16 vCPUs (AMD EPYC), summing to 64 s.", "r²SCAN single point, 8 runs: from 8 s (11 atoms, 72 k-points) to 23 s (22 atoms, 16 k-points, cell with vacuum) on 4 vCPUs (AMD EPYC), summing to 2.1 min.", "r²SCAN single point with band energies, 3 runs (cell with vacuum): from 29 s (33 atoms, 16 k-points, bands at 38 k-points) to 48 s (55 atoms, 12 k-points, bands at 29 k-points) on 16 vCPUs (AMD EPYC), summing to 1.8 min.", "r²SCAN single point with band energies, 2 runs (11 atoms, bands at 1 k-point): 5 s (36 k-points) and 5 s (48 k-points) on 4 vCPUs.", "HSE06 single point with band energies (11 atoms, 36 k-points, bands at 7 k-points): 12 s on 16 vCPUs (AMD EPYC).", "HSE06 single point, 3 runs (cell with vacuum): from 20 s (22 atoms, 9 k-points) to 35 s (33 atoms, 6 k-points) on 16 vCPUs (AMD EPYC), summing to 76 s.", "Together these used 5.2 vCPU-hours.", "These runs were for 3 cuts of its faces together."]}}